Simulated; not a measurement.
{"formula": "Hf2V3Si4", "space_group": "P2_1/c", "property": "electric field gradients and quadrupole couplings", "method": {"name": "r²SCAN", "program": "dft", "known_error": "In our tests on 74 crystals, 83 quadrupole couplings of various elements lay typically 10% from the measured ones, and within 25% four times in five, though small ones can be far off."}, "notes": ["The gradients are for atoms at rest. Vzz is the tensor's principal value of largest size. A coupling is the size of eQVzz/h, for the isotope's tabulated quadrupole moment Q (Stone, IAEA, INDC(NDS)-0833, 2021). A site's number counts its element's sites in the structure's order.", "Spin–orbit coupling is left out, which can move the gradients at and beside Hf. In our tests it moved some heavy elements' by next to nothing, and Bi's in Bi₂Se₃ by over half."], "caution": "Some of these results are doubtful; see the notes after them.", "values": {"sites": {"Hf": {"Vzz_1e21_V_per_m2": -4.22, "asymmetry": 0.6, "isotope": "177Hf", "quadrupole_coupling_size_MHz": 344, "highest_NQR_line_MHz": 70.9}, "V1": {"Vzz_1e21_V_per_m2": 1.02, "asymmetry": 0.51, "Vzz_axis": "at 87° to its shortest bond (to Si)", "isotope": "51V", "quadrupole_coupling_size_MHz": 1.28, "highest_NQR_line_MHz": 0.267}, "V2": {"Vzz_1e21_V_per_m2": 1.92, "asymmetry": 0.94, "Vzz_axis": "at 47° to its shortest bond (to Si)", "isotope": "51V", "quadrupole_coupling_size_MHz": 2.42, "highest_NQR_line_MHz": 0.469}, "Si1": {"Vzz_1e21_V_per_m2": 1.73, "asymmetry": 0.57}, "Si2": {"Vzz_1e21_V_per_m2": -1.82, "asymmetry": 0.92}}}, "structure": {"cell": {"a": 6.573, "b": 6.565, "c": 6.452, "beta": 109.58}, "sites": [["Hf", "4e", 0.3105, 0.1704, 0.4405], ["V", "2a", 0, 0, 0], ["V", "4e", 0.2476, 0.6714, 0.2527], ["Si", "4e", 0.0014, 0.1285, 0.6311], ["Si", "4e", 0.4192, 0.541, 0.6407]], "relaxed_in": "r²SCAN", "starting_structure": "a calculated one from the Alexandria database"}, "ground_state": {"method": "r²SCAN", "program": "dft", "energy_above_hull_meV_per_atom": 0, "magnetic_order": "none"}, "notes_on_the_results": {"notes": ["By Löwdin's projections, V1's d orbitals hold 4.02 electrons, and dxy + dx²−y² − (dxz + dyz)/2 − dz² is −0.02, with z along the axis of Vzz; V2's d orbitals hold 4.13 electrons, and dxy + dx²−y² − (dxz + dyz)/2 − dz² is +0.06, with z along the axis of Vzz. These counts move charge from anions to cations, so they compare only between sites with like neighbours, and to about 0.03 electron. A positive imbalance makes Vzz more positive, but uneven p orbitals, which aren't counted, often outweigh it.", "At Hf, Si1 and Si2, a coarser mesh of k-points may change the gradient by up to a quarter, or by 0.04 × 10²¹ V/m² where it is small.", "Where the asymmetry is near 1, Vzz's sign and axis say little."]}, "run_times": {"this_property": ["r²SCAN single point with electric field gradients, 2 runs (18 atoms): 20 s (352 k-points) and 34 s (700 k-points) on 16 vCPUs (AMD EPYC).", "r²SCAN single point (18 atoms, 352 k-points): 34 s on 16 vCPUs (AMD EPYC).", "Together these used 23 vCPU-minutes."]}}